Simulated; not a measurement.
{"formula": "Tl2PbIn2Br6", "space_group": "C2/m", "property": "relaxed structure and formation energy", "method": {"name": "r²SCAN+rVV10", "program": "dft"}, "notes": ["A learned potential took the relaxation's first steps, and DFT finished it. No distortion of lower symmetry was looked for, except any that an order of spins or orbitals brings, so the crystal may be unstable against one.", "The values with spin–orbit coupling rest on a further run, with no atom moved. All the others leave it out. In our tests on four compounds of Pb, formation energies lay 0.12 eV per atom below measured enthalpies on average without the coupling, and 0.03 below with it.", "The hull is built from a list of measured and predicted phases of these elements, in the same method. Most of those were relaxed by a learned potential and then loosely by DFT, which in a few left the potential's cell as it was.", "Without spin–orbit coupling, which lowers free atoms of Tl, Pb, Bi and Po, the cohesive energy is too high.", "A label such as Br1 counts that element's sites, in the structure's order.", "The formation energy is relative to hcp Tl, fcc Pb, fcc In and solid Br₂.", "Our list of phases has no other structure of this formula, so none was compared.", "Without spin–orbit coupling, the gap in r²SCAN+rVV10 of a halide of Tl or Pb is typically about 10% too narrow.", "With spin–orbit coupling a gap in r²SCAN+rVV10 is usually too narrow, so it needn't be nearer the real one than the gap without."], "structure": {"cell": {"a": 8.464, "b": 12.74, "c": 7.811, "beta": 105.07}, "sites": [["Tl", "4g", 0, 0.3555, 0], ["Pb", "2a", 0, 0, 0], ["In", "4h", 0, 0.1874, 0.5], ["Br", "4i", 0.1969, 0, 0.7214], ["Br", "8j", 0.2172, 0.1661, 0.2159]], "relaxed_in": "r²SCAN+rVV10", "before_relaxation": {"source": "a calculated one from the Alexandria database", "space_group": "C2/m", "cell": {"a": 8.427, "b": 13.647, "c": 8.021, "beta": 108.54}, "sites": [["Tl", "4g", 0, 0.3423, 0], ["Pb", "2a", 0, 0, 0], ["In", "4h", 0, 0.1769, 0.5], ["Br", "4i", 0.2054, 0, 0.7442], ["Br", "8j", 0.2239, 0.1603, 0.2273]]}}, "values": {"formation_energy_eV_per_atom": -0.85, "energy_above_hull_meV_per_atom": 63, "cohesive_energy_eV_per_atom": 2.85, "band_gap_eV": 2.09, "gap_is_direct": true, "least_direct_gap_eV": 2.09, "density_g_per_cm3": 5.41, "volume_Å3_per_atom": 36.97, "magnetic_order": "none", "formation_energy_with_spin_orbit_eV_per_atom": -0.791, "band_gap_with_spin_orbit_eV": 1.88, "least_direct_gap_with_spin_orbit_eV": 1.88, "dimensions_of_bonding": 3, "is_polar": false, "nearest_neighbours_Å": {"Pb–Br": 3.01, "In–Br": 3.16, "Tl–Br": 3.23}, "neighbours": {"Tl": "6 Br (2 at 3.23, 2 at 3.28 and 2 at 3.44 Å) and 1 Tl at 3.68 Å [TlBr₆ octahedron, angles 79 to 115°]", "Pb": "6 Br (4 at 3.01 and 2 at 3.07 Å) [PbBr₆ octahedron]", "In": "6 Br (2 at 3.16, 2 at 3.24 and 2 at 3.37 Å) [InBr₆ octahedron, angles 82 to 113°]", "Br1": "1 Pb at 3.07 Å, 2 In at 3.16 Å and 2 Tl at 3.44 Å", "Br2": "1 Pb at 3.01 Å, 2 Tl at 3.23 and 3.28 Å and 2 In at 3.24 and 3.37 Å"}, "lowest_mixture_of_other_formulas": [{"formula": "Tl3PbBr5", "space_group": "P2_12_12_1", "share_of_atoms": 0.491, "formation_energy_eV_per_atom": -1.0, "structure_is_from": "the Materials Project"}, {"formula": "InBr", "space_group": "Cmcm", "share_of_atoms": 0.364, "formation_energy_eV_per_atom": -0.741, "structure_is_from": "the Materials Project"}, {"formula": "TlPb2Br5", "space_group": "P2_1/c", "share_of_atoms": 0.145, "formation_energy_eV_per_atom": -1.051, "structure_is_from": "the Materials Project"}], "energy_above_that_mixture_meV_per_atom": 63}, "notes_on_the_results": {"notes": ["Through its 6 Br, Tl shares edges with 3 Tl, 3 Pb and 4 In, and corners with 4 In. Through its 6 Br, Pb shares edges with 6 Tl and 4 In, and corners with 4 In. Through its 6 Br, In shares edges with 4 Tl, 2 Pb and 3 In, and corners with 4 Tl and 2 Pb.", "No moments survive from a start with parallel spins.", "The band gap is direct, at Γ."], "on_the_method": {"known_error": "On compounds with a large volume per atom in our tests, it missed measured formation enthalpies by 0.06 eV per atom and volumes by 1.7% on average. Its competing phases and elements may have used any of our builds. Put on one zero, their energies agreed within 0.13 meV per atom in nine of ten, but about one magnetic run in fifty ended in another state."}}, "run_times": {"relaxation_and_ground_state": ["The learned potential PET-MAD, first guess at the structure, which DFT may not use (11 atoms): 13 s on 4 vCPUs (AMD EPYC).", "r²SCAN+rVV10 single point, 2 runs (11 atoms): 6 s (18 k-points) and 11 s (3×3×3 k-mesh, spin-polarised) on 4 vCPUs (Intel Xeon).", "r²SCAN+rVV10 relaxation, 2 runs (11 atoms): 14 s (3×3×3 k-mesh, 8 steps) and 15 s (96 k-points, 2 steps) on 16 vCPUs (Intel Xeon).", "r²SCAN+rVV10 single point with band energies (11 atoms, 3×3×3 k-mesh, bands at 76 k-points): 14 s on 16 vCPUs (Intel Xeon).", "r²SCAN+rVV10 single point with band energies (11 atoms, 3×3×3 k-mesh, bands at 20 k-points): 19 s on 4 vCPUs (Intel Xeon).", "r²SCAN+rVV10+SOC single point with band energies, 2 runs (11 atoms, 18 k-points): 10 s (with a search for the band edges over many further k-points) and 18 s (bands at 8 k-points) on 16 vCPUs (Intel Xeon).", "Together these used 22 vCPU-minutes."]}}